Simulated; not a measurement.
{"formula": "CsNpV2O8", "space_group": "C2/m", "property": "orbital make-up of the electronic states", "method": {"name": "r²SCAN+U (U = 1 eV on Np and 1 eV on V), with Löwdin's projections of the states", "program": "dft", "known_error": "We haven't tested it with a U on an f shell, and without a U another choice of orbitals often changes a share by 10 to 60% of itself, and typically moves a centre by 0.1 eV, or by 0.3 for an early metal's d and 0.7 for a metal's p."}, "notes": ["The DFT code projects the states on free atoms' orbitals, made orthogonal by Löwdin's method, and our own script averages over energy, so counts and shares are approximate.", "A shell's centre is the mean energy of the middle 80% of its filled states, over all its element's atoms, and its marks are the means around their 10% and 90% points. Its count includes its share of the bonds, so a formally empty shell has one too.", "What a shell has below the lowest energy that is counted, as in the 2s bands of N, O and F, is left out, so its count can be short.", "Energies are from the valence-band top, and states are counted down to −12 eV, or −17 for Cs 5p. A shell may have gaps between its marks, so its centre is a mean and needn't be a level. Weight in a distant band can pull a mark far out, and the centre too.", "The U lowers the filled states of the shell that it acts on and raises the empty ones, so these figures depend on its size.", "In reality the 5f states of Np are much changed by spin–orbit coupling and by correlation, which are left out, so their figures are only a rough guide.", "The shares of the highest filled and the lowest empty state are means over any states that are degenerate with them. Those within 0.3 eV can differ, since a flatter band nearby can outweigh that state.", "The rest of the states lies in shells that aren't named, such as most elements' outer s, or in no orbital, as between the atoms. Most metals' empty p shells aren't projected on, so their neighbours' counts and shares take in part of that weight.", "The empty d shell of Cs isn't projected on, so the other atoms' shares take in part of that weight.", "The d shell of Np is wide enough to take in part of the neighbours' states, so its weight in the filled states can be too high.", "These states are calculated without spin–orbit coupling, which would split Cs 5p.", "The remaining notes are on the crystal's structure and ground state.", "The ground state's moments on neptunium are the spins alone, without the orbital moments that spin–orbit coupling brings. The real moments on neptunium, and their order, may be quite different, or they may vanish.", "r²SCAN+U can choose the wrong magnetic order, or give one to a crystal that really has none."], "caution": "The crystal's structure or ground state is in some doubt; see the notes after the results.", "values": {"filled_shells": {"Cs 5p": {"electrons_per_atom": 6.0, "centre_eV": -6.58, "lower_mark_eV": -6.7, "upper_mark_eV": -5.9}, "Np 6d": {"electrons_per_atom": 1.5, "centre_eV": -4.04, "lower_mark_eV": -5.3, "upper_mark_eV": -2.4}, "Np 5f": {"electrons_per_atom": 3.5, "centre_eV": -1.91, "lower_mark_eV": -3.9, "upper_mark_eV": -0.3}, "V 3d": {"electrons_per_atom": 2.9, "centre_eV": -3.8, "lower_mark_eV": -4.9, "upper_mark_eV": -2.6}, "O 2p": {"electrons_per_atom": 4.7, "centre_eV": -2.91, "lower_mark_eV": -4.6, "upper_mark_eV": -1.5}}, "shares_within_0.3_eV_of_the_valence_band_top_percent": {"Np 5f": 65, "O 2p": 29, "V 3d": 4, "the rest": 1}, "shares_within_0.3_eV_of_the_conduction_band_bottom_percent": {"Np 5f": 72, "V 3d": 17, "O 2p": 8, "the rest": 3}, "shares_of_the_highest_filled_state_percent": {"Np 5f": 60, "O 2p": 36, "V 3d": 3, "the rest": 1}, "shares_of_the_lowest_empty_state_percent": {"Np 5f": 70, "V 3d": 21, "O 2p": 5, "the rest": 3}, "other_spins_edge_below_the_valence_band_top_eV": 1.19, "other_spins_edge_above_the_conduction_band_bottom_eV": 0.71, "top_and_bottom_have_opposite_spins": false}, "structure": {"cell": {"a": 9.755, "b": 5.852, "c": 8.526, "beta": 92.45}, "sites": [["Cs", "2a", 0, 0, 0], ["Np", "2c", 0, 0, 0.5], ["V", "4i", 0.3518, 0, 0.7158], ["O", "4i", 0.1913, 0, 0.607], ["O", "4i", 0.3266, 0, 0.9016], ["O", "8j", 0.058, 0.2564, 0.3308]], "relaxed_in": "r²SCAN+U (U = 1 eV on Np and 1 eV on V)", "starting_structure": "a calculated one from the Alexandria database"}, "ground_state": {"method": "r²SCAN+U", "program": "dft", "energy_above_hull_meV_per_atom": 15, "magnetic_order": "ferromagnetic", "kind_of_order_is_decided_in_this_method": false}, "notes_on_the_results": {"notes": ["The highest energy at which Cs 5p holds most of the states is −6.51 eV, and the next band begins 1.05 eV above that.", "The remaining notes are on the crystal's structure and ground state.", "The magnetic order is undecided, since the lowest states are too close to rank with confidence.", "The electrons with a U may settle in several states, and this is the lowest that a search found in this cell."]}, "run_times": {"this_property": ["r²SCAN+U single point with density of states (12 atoms, 75 k-points, 847-point k-mesh for the density of states, spin-polarised): 39 s on 16 vCPUs (AMD EPYC)."]}}